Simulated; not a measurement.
{"formula": "CaRhAlSi2", "space_group": "I-4m2", "property": "relaxed structure and formation energy", "method": {"name": "r²SCAN", "program": "dft", "known_error": "On alloys and other crystals with few anions or none in our tests, it missed measured formation enthalpies by 0.05 eV per atom and volumes by 1.5% on average. Its competing phases and elements may have used one too. Put on one zero, their energies agreed within 0.13 meV per atom in nine of ten, but about one magnetic run in fifty ended in another state."}, "notes": ["A learned potential took the relaxation's first steps, and DFT finished it. No distortion of lower symmetry was looked for, except any that an order of spins or orbitals brings, so the crystal may be unstable against one.", "The hull is built from a list of measured and predicted phases of these elements, in the same method. Most of those were relaxed by a learned potential and then loosely by DFT, which in a few left the potential's cell as it was.", "In our tests the cohesive energies of 22 transition metals missed by 0.4 eV per atom on average, and a compound carries its elements' errors in proportion.", "The states at the Fermi level are averaged over about 0.1 eV.", "The formation energy is relative to fcc Ca, fcc Rh, fcc Al and diamond Si.", "Our list of phases has no other structure of this formula, so none was compared."], "values": {"formation_energy_eV_per_atom": -0.725, "energy_above_hull_meV_per_atom": 0, "cohesive_energy_eV_per_atom": 4.82, "band_gap_eV": 0.0, "states_at_fermi_level_per_eV_per_atom": 0.25, "unenhanced_sommerfeld_coefficient_mJ_per_K2_per_mol_of_atoms": 0.58, "density_g_per_cm3": 4.43, "volume_Å3_per_atom": 16.94, "magnetic_order": "none", "dimensions_of_bonding": 3, "is_polar": false, "nearest_neighbours_Å": {"Si–Si": 2.4, "Al–Si": 2.47, "Rh–Si": 2.47, "Ca–Si": 3.07}, "neighbours": {"Ca": "8 Si at 3.07 Å, 4 Rh at 3.32 Å and 4 Al at 3.32 Å", "Rh": "4 Si at 2.47 Å, 4 Al at 2.82 Å and 4 Ca at 3.32 Å", "Al": "4 Si at 2.47 Å, 4 Rh at 2.82 Å and 4 Ca at 3.32 Å", "Si": "1 Si at 2.40 Å, 2 Rh at 2.47 Å, 2 Al at 2.47 Å and 4 Ca at 3.07 Å"}, "shortest_distances_of_other_pairs_Å": {"Ca–Ca": 3.99, "Rh–Rh": 3.99, "Al–Al": 3.99}, "lowest_mixture_of_other_formulas": [{"formula": "CaSi2", "space_group": "R-3m", "share_of_atoms": 0.6, "formation_energy_eV_per_atom": -0.431, "structure_is_from": "the Materials Project"}, {"formula": "RhAl", "space_group": "Pm-3m", "share_of_atoms": 0.4, "formation_energy_eV_per_atom": -1.167, "structure_is_from": "the Materials Project"}], "energy_above_that_mixture_meV_per_atom": 0}, "structure": {"cell": {"a": 3.992, "c": 10.631}, "sites": [["Ca", "2a", 0, 0, 0], ["Rh", "2c", 0, 0.5, 0.25], ["Al", "2d", 0, 0.5, 0.75], ["Si", "4e", 0, 0, 0.3872]], "relaxed_in": "r²SCAN", "before_relaxation": {"source": "a calculated one from the Alexandria database", "space_group": "I-4m2", "cell": {"a": 4.008, "c": 10.687}, "sites": [["Ca", "2a", 0, 0, 0], ["Rh", "2c", 0, 0.5, 0.25], ["Al", "2d", 0, 0.5, 0.75], ["Si", "4e", 0, 0, 0.3882]]}}, "notes_on_the_results": {"notes": ["The relaxed crystal is itself among the listed phases, one from Alexandria.", "No lower state came from starting with parallel or opposed spins."]}, "run_times": {"relaxation_and_ground_state": ["The learned potential PET-MAD, first guess at the structure, which DFT may not use (5 atoms): 20 s on 4 vCPUs (AMD EPYC).", "r²SCAN single point, 9 runs: from 6 s (5 atoms, 392 k-points, light settings) to 16 s (10 atoms, 196 k-points, spin-polarised, light settings) on 4 vCPUs (AMD EPYC), summing to 91 s.", "r²SCAN single point (10 atoms, 288 k-points, spin-polarised, light settings): 10 s on 16 vCPUs (AMD EPYC).", "r²SCAN relaxation (5 atoms, 512 k-points, 4 steps): 11 s on 4 vCPUs (AMD EPYC).", "r²SCAN single point with band energies (5 atoms, 512 k-points, bands at 210 k-points): 15 s on 4 vCPUs (AMD EPYC).", "Together these used 12 vCPU-minutes."]}}